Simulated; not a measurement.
{"material": "amorphous SiO₂/largely crystalline HfO₂ with an oxide layer of 50% Be and 50% Zr", "family": "dipole layers between amorphous silica and largely crystalline hafnia", "design": {"dopant": "Zr", "codopant": "Be", "share": 50}, "added_cations_1e14_per_cm2": {"Be": 3.63, "Zr": 3.63}, "method": "Learned potentials made this structure. NEP89 quenched the two films, and PET-MAD relaxed them, and then, with every mass set to 25 u, melted the middle of the stack at 5000 K, held it at 3200 K for 4.5 ps, cooled it to 1400 K in 9 ps and then to 100 K, and relaxed it. r²SCAN at 500 eV (PAW, Γ point, dipole correction) then relaxed it for up to 12 steps, towards 0.12 eV/Å. Atoms tagged 0 stayed where the potentials put them, and those tagged 2 moved as one body. The undoped stacks' and crystalline oxides' values were calculated beforehand in the DFT code, with the same PAW files. A threshold shift is the vacuum step of a blank, which is the same stack with a layer of HfO₂, less this stack's.", "check_against_measurements": "This method missed its check: for six elements, differences between mean shifts were 0.32 V off, where 0.25 was allowed and predicting no change gives 0.44. That supports a large change's direction, and not its size. The other quantities are unchecked. No measured shift was compared for Be. No measured shift was compared for Zr.", "limits": "There is no silicon channel, gate metal or fixed charge, and the layer was put at the interface by hand. The potentials have no explicit long-range electrostatics. PET-MAD's energies favour large dipoles more than r²SCAN's do, so it probably exaggerates differences between layers. The slab's free faces can set its gap. The melt's height is fixed by an assumed volume for each oxide, which the added thickness mostly repeats.", "note": "This is one small glass. Its step scatters from glass to glass by 0.6 to 1.2 V, depending on the layer, so only the mean of many is a prediction. A state's shares are as the DFT code divides it among the atoms, and another division would give other shares.", "zero_of_the_shifts": "The blank only adds HfO₂ to HfO₂, which should shift nothing, yet its vacuum step lies 0.26 ± 0.05 V from that of the stack with no layer, for an unknown cause. So the zero of these shifts is unsure by about that much, and those from the blank were mostly more negative than the measured ones.", "threshold_shift_of_all_cells_V": {"mean": 0.034, "standard_error": 0.067, "cells": 128, "mean_from_the_stack_with_no_layer": 0.299}, "r2SCAN": {"vacuum_step_hafnia_less_silica_eV": 0.385, "slab_gap_eV": 3.504, "highest_filled_state_shares": {"O": 0.95, "Si": 0.0, "Hf": 0.05, "Be": 0.0, "Zr": 0.0}, "lowest_empty_state_shares": {"O": 0.29, "Si": 0.02, "Hf": 0.01, "Be": 0.01, "Zr": 0.67}, "threshold_shift_V": -1.935, "largest_force_left_eV_per_angstrom": 0.085, "dopants": {"Be": {"effective_coordination_number": 3.15, "oxygen_bond_angstrom": 1.587, "share_of_its_oxygens_on_Si": 0.18, "share_of_its_oxygens_on_Hf": 0.73}, "Zr": {"effective_coordination_number": 4.22, "oxygen_bond_angstrom": 2.024, "share_of_its_oxygens_on_Si": 0.5, "share_of_its_oxygens_on_Hf": 0.44}}, "Si_O_Si_bridges": 43, "oxygens_on_one_Si": 10, "O_O_bonds": 0}, "structure_from_the_learned_potentials": {"cell_angstrom": [10.5, 10.5, 29.0], "elements": "O O Si O O O O O O O Si O O O Si Si O O Si Si O O Si Si O O Si O Si Si O Si Si Si Si Si O Si Si O Si O Si O O O O O Si O O O O O O Si O O O O O O O Si O O Si O O O O O Hf O O Hf O O O O O Hf Hf Hf O Hf O O O O Hf O O O Hf O O Hf Hf O O O O O O O Hf O O O Hf Hf Hf O O O O O O O O Hf O O O Hf Hf Hf O Hf O Hf O O Hf O O O O Hf Hf Hf O O Be O Zr O O O O O O Be Zr Be O Zr O O O Be O Zr", "tags": "01011101001011010000100101111100011100000000010100001111011111011111100021121221221111222221221111221121121221112112212122112112122221121122122111111111111111111111", "positions_angstrom": [[8.918, 8.432, 8.607], [5.064, 8.907, 12.144], [9.775, 1.052, 7.373], [7.882, 10.266, 10.381], [9.427, 8.27, 11.19], [3.291, 0.43, 12.475], [4.837, 8.443, 8.205], [7.518, 8.385, 13.021], [6.283, 1.078, 8.82], [0.777, 1.049, 6.786], [6.326, 7.918, 12.035], [5.702, 6.305, 5.776], [0.734, 0.11, 11.099], [4.695, 6.494, 10.176], [7.134, 6.383, 6.648], [2.94, 8.017, 15.027], [3.78, 4.45, 5.521], [2.109, 9.531, 5.661], [1.842, 8.138, 6.502], [5.511, 2.351, 8.175], [0.056, 5.389, 17.734], [2.535, 3.349, 7.475], [4.111, 5.93, 6.172], [7.885, 3.953, 10.584], [6.579, 3.515, 7.952], [1.959, 7.954, 16.388], [0.553, 1.364, 10.11], [0.547, 5.351, 11.582], [9.13, 8.205, 12.796], [8.332, 8.723, 10.081], [4.159, 5.885, 7.796], [8.142, 3.76, 7.674], [2.794, 3.078, 9.044], [0.97, 3.037, 13.902], [1.294, 3.955, 11.269], [9.831, 5.251, 12.656], [8.94, 2.442, 7.074], [2.239, 0.499, 6.359], [9.228, 8.556, 7.016], [8.087, 7.658, 6.247], [5.133, 6.892, 8.639], [8.111, 5.044, 6.649], [3.501, 2.99, 6.21], [4.367, 2.756, 9.244], [4.866, 2.257, 6.7], [0.201, 2.785, 10.869], [2.849, 6.98, 5.853], [6.544, 4.795, 10.39], [3.508, 9.333, 8.534], [3.264, 0.193, 7.64], [6.653, 6.576, 8.191], [2.259, 8.384, 8.071], [6.962, 7.911, 10.522], [1.98, 3.428, 12.663], [4.589, 4.188, 11.944], [4.337, 10.203, 11.494], [0.204, 7.961, 6.559], [2.317, 4.235, 10.054], [7.526, 2.38, 10.853], [5.845, 6.394, 12.483], [6.551, 6.803, 15.58], [2.06, 8.546, 13.757], [8.663, 4.085, 9.185], [6.866, 1.001, 10.338], [3.643, 9.77, 10.092], [2.87, 4.983, 17.458], [5.321, 5.394, 11.218], [1.982, 1.73, 9.443], [1.366, 3.075, 15.492], [9.102, 10.183, 6.764], [2.8, 1.732, 5.428], [9.939, 0.973, 8.993], [10.333, 8.066, 23.145], [5.11, 0.253, 19.902], [0.86, 0.163, 17.616], [6.832, 2.818, 23.148], [8.815, 8.815, 17.956], [1.586, 4.111, 23.52], [3.333, 1.343, 21.758], [5.713, 9.378, 17.76], [10.331, 9.318, 21.562], [3.333, 2.817, 23.146], [7.28, 3.372, 17.029], [10.147, 9.754, 19.154], [0.627, 1.457, 13.67], [7.187, 8.205, 17.032], [8.583, 1.672, 23.572], [3.333, 6.594, 21.76], [6.834, 6.593, 21.76], [8.581, 9.361, 23.52], [8.583, 5.481, 22.047], [6.762, 3.299, 19.061], [10.334, 6.595, 21.756], [1.582, 1.67, 23.57], [1.614, 6.589, 17.951], [5.086, 5.317, 20.0], [6.3, 7.337, 18.784], [10.343, 1.988, 16.647], [3.333, 8.067, 23.147], [5.082, 1.671, 23.571], [3.918, 3.53, 14.487], [6.632, 3.495, 13.879], [10.332, 1.344, 21.759], [3.414, 1.353, 16.635], [3.814, 2.79, 18.726], [5.083, 6.921, 23.572], [3.407, 4.578, 19.428], [6.832, 9.316, 21.563], [10.332, 4.068, 21.565], [8.572, 4.629, 11.866], [6.735, 1.299, 19.312], [5.002, 0.055, 16.269], [6.834, 8.066, 23.147], [9.708, 0.441, 15.758], [7.636, 5.264, 17.472], [5.078, 4.112, 23.52], [8.579, 4.113, 23.522], [9.134, 2.772, 18.095], [6.833, 1.344, 21.76], [8.022, 1.037, 13.81], [8.585, 6.92, 23.572], [5.083, 0.23, 22.047], [1.198, 2.694, 18.299], [1.531, 5.257, 19.857], [3.332, 4.067, 21.562], [2.529, 1.138, 18.655], [6.963, 5.449, 19.279], [1.581, 0.231, 22.044], [10.247, 4.121, 13.747], [5.082, 5.481, 22.047], [5.082, 9.361, 23.52], [8.581, 0.232, 22.047], [6.832, 4.066, 21.564], [8.495, 0.401, 19.826], [4.566, 8.61, 19.251], [1.581, 9.362, 23.518], [1.38, 0.301, 20.014], [8.8, 5.334, 19.969], [3.333, 9.316, 21.562], [10.333, 2.817, 23.148], [10.301, 4.143, 19.18], [1.582, 5.481, 22.047], [1.581, 6.921, 23.572], [9.867, 9.459, 13.508], [1.781, 9.22, 17.535], [3.398, 7.064, 18.923], [5.008, 2.574, 13.209], [9.542, 6.708, 13.296], [8.637, 2.904, 15.597], [5.55, 0.84, 11.343], [4.017, 9.155, 15.346], [3.212, 9.707, 18.139], [6.416, 1.429, 17.334], [9.261, 0.242, 14.353], [1.358, 10.252, 12.934], [6.881, 0.248, 14.479], [0.941, 8.309, 18.691], [3.421, 3.345, 16.44], [3.706, 6.573, 14.823], [5.489, 0.997, 14.465], [5.396, 4.175, 16.403], [7.877, 2.532, 14.294], [6.874, 9.677, 15.584], [5.415, 5.522, 14.802]]}, "structure_after_r2SCAN": {"cell_angstrom": [10.5, 10.5, 29.0], "elements": "O O Si O O O O O O O Si O O O Si Si O O Si Si O O Si Si O O Si O Si Si O Si Si Si Si Si O Si Si O Si O Si O O O O O Si O O O O O O Si O O O O O O O Si O O Si O O O O O Hf O O Hf O O O O O Hf Hf Hf O Hf O O O O Hf O O O Hf O O Hf Hf O O O O O O O Hf O O O Hf Hf Hf O O O O O O O O Hf O O O Hf Hf Hf O Hf O Hf O O Hf O O O O Hf Hf Hf O O Be O Zr O O O O O O Be Zr Be O Zr O O O Be O Zr", "tags": "01011101001011010000100101111100011100000000010100001111011111011111100021121221221111222221221111221121121221112112212122112112122221121122122111111111111111111111", "positions_angstrom": [[8.918, 8.432, 8.607], [5.03, 8.914, 12.134], [9.775, 1.052, 7.373], [7.876, 10.273, 10.368], [9.412, 8.284, 11.186], [3.259, 0.47, 12.441], [4.837, 8.443, 8.205], [7.49, 8.401, 13.007], [6.283, 1.078, 8.82], [0.777, 1.049, 6.786], [6.299, 7.932, 12.027], [5.702, 6.305, 5.776], [0.719, 0.11, 11.082], [4.683, 6.507, 10.164], [7.134, 6.383, 6.648], [2.775, 8.045, 15.009], [3.78, 4.45, 5.521], [2.109, 9.531, 5.661], [1.842, 8.138, 6.502], [5.511, 2.351, 8.175], [-0.149, 5.438, 17.696], [2.535, 3.349, 7.475], [4.111, 5.93, 6.172], [7.852, 3.965, 10.576], [6.579, 3.515, 7.952], [1.768, 8.0, 16.341], [0.548, 1.374, 10.11], [0.493, 5.377, 11.534], [9.101, 8.244, 12.791], [8.318, 8.73, 10.08], [4.159, 5.885, 7.796], [8.142, 3.76, 7.674], [2.794, 3.078, 9.044], [0.886, 3.077, 13.885], [1.248, 3.98, 11.247], [9.787, 5.304, 12.624], [8.94, 2.442, 7.074], [2.239, 0.499, 6.359], [9.228, 8.556, 7.016], [8.087, 7.658, 6.247], [5.133, 6.892, 8.639], [8.111, 5.044, 6.649], [3.501, 2.99, 6.21], [4.367, 2.756, 9.244], [4.866, 2.257, 6.7], [0.171, 2.798, 10.839], [2.849, 6.98, 5.853], [6.468, 4.741, 10.382], [3.508, 9.333, 8.534], [3.264, 0.193, 7.64], [6.653, 6.576, 8.191], [2.259, 8.384, 8.071], [6.942, 7.922, 10.511], [1.911, 3.466, 12.651], [4.475, 4.249, 11.951], [4.317, 10.219, 11.488], [0.204, 7.961, 6.559], [2.29, 4.238, 10.038], [7.549, 2.381, 10.839], [5.821, 6.408, 12.46], [6.357, 6.851, 15.531], [1.935, 8.549, 13.694], [8.663, 4.085, 9.185], [6.861, 1.01, 10.346], [3.631, 9.773, 10.084], [2.66, 5.046, 17.423], [5.276, 5.4, 11.22], [1.981, 1.732, 9.441], [1.22, 3.117, 15.48], [9.102, 10.183, 6.764], [2.8, 1.732, 5.428], [9.939, 0.973, 8.993], [10.122, 8.161, 23.114], [4.886, 0.341, 19.851], [0.67, 0.222, 17.6], [6.622, 2.913, 23.117], [8.599, 8.87, 17.958], [1.375, 4.206, 23.488], [3.122, 1.438, 21.727], [5.486, 9.4, 17.716], [10.12, 9.413, 21.531], [3.122, 2.912, 23.115], [7.095, 3.43, 17.014], [9.956, 9.817, 19.158], [0.565, 1.507, 13.618], [6.986, 8.227, 17.049], [8.372, 1.768, 23.541], [3.122, 6.689, 21.729], [6.623, 6.688, 21.728], [8.37, 9.456, 23.489], [8.372, 5.576, 22.016], [6.552, 3.359, 19.035], [10.123, 6.69, 21.725], [1.371, 1.766, 23.539], [1.401, 6.648, 17.912], [4.876, 5.386, 19.969], [6.093, 7.394, 18.789], [10.167, 2.06, 16.643], [3.122, 8.162, 23.116], [4.872, 1.766, 23.54], [3.738, 3.52, 14.482], [6.459, 3.494, 13.841], [10.121, 1.439, 21.728], [3.251, 1.395, 16.626], [3.598, 2.883, 18.695], [4.872, 7.016, 23.541], [3.192, 4.671, 19.411], [6.621, 9.412, 21.532], [10.121, 4.163, 21.534], [8.513, 4.719, 11.828], [6.535, 1.365, 19.3], [4.836, 0.105, 16.243], [6.623, 8.161, 23.116], [9.597, 0.517, 15.704], [7.402, 5.332, 17.45], [4.868, 4.207, 23.489], [8.368, 4.208, 23.491], [8.928, 2.84, 18.076], [6.622, 1.439, 21.729], [7.877, 1.06, 13.793], [8.374, 7.016, 23.541], [4.872, 0.326, 22.016], [1.003, 2.75, 18.264], [1.31, 5.338, 19.823], [3.122, 4.162, 21.531], [2.351, 1.185, 18.639], [6.754, 5.497, 19.272], [1.371, 0.326, 22.013], [10.176, 4.162, 13.702], [4.872, 5.576, 22.016], [4.871, 9.456, 23.489], [8.37, 0.327, 22.016], [6.622, 4.161, 21.533], [8.296, 0.481, 19.798], [4.352, 8.66, 19.228], [1.37, 9.457, 23.487], [1.174, 0.384, 19.99], [8.602, 5.422, 19.933], [3.122, 9.411, 21.532], [10.122, 2.912, 23.117], [10.093, 4.217, 19.165], [1.371, 5.576, 22.016], [1.371, 7.016, 23.541], [9.792, 9.529, 13.482], [1.562, 9.278, 17.527], [3.192, 7.11, 18.892], [4.81, 2.583, 13.207], [9.534, 6.755, 13.291], [8.459, 2.971, 15.567], [5.536, 0.839, 11.322], [3.828, 9.211, 15.314], [2.991, 9.745, 18.132], [6.23, 1.482, 17.311], [9.125, 0.29, 14.324], [1.3, 10.287, 12.936], [6.744, 0.273, 14.483], [0.728, 8.369, 18.65], [3.243, 3.396, 16.461], [3.529, 6.602, 14.787], [5.349, 1.016, 14.432], [5.21, 4.22, 16.365], [7.7, 2.557, 14.278], [6.722, 9.706, 15.577], [5.249, 5.561, 14.766]]}, "run_times": ["melt and quench of 2 cells with the learned potential PET-MAD, 64 runs (164 atoms): 2,131 to 5,766 s each on 4 vCPUs (AMD EPYC, Intel Xeon).", "r²SCAN relaxation, 128 runs (164 atoms): 101 to 643 s each on 16 vCPUs (AMD EPYC, Intel Xeon).", "HSE06 single point, 4 runs (164 atoms): 531 to 794 s each on 16 vCPUs (AMD EPYC, Intel Xeon)."]}